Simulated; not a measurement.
{"formula": "Nd2Ni7P4", "space_group": "Pmn2_1", "property": "relaxed structure and formation energy", "method": {"name": "r²SCAN", "program": "our DFT code", "known_error": "On compounds of trivalent lanthanides with 4f in the core in our tests, it missed measured volumes by 1.5% and five formation enthalpies by 0.1 eV per atom on average. Its competing phases and elements may have used any of our builds. Put on one zero, their energies agreed within 0.13 meV per atom in nine of ten, but about one magnetic run in fifty ended in another state."}, "notes": ["A learned potential took the relaxation's first steps, and DFT finished it. No distortion of lower symmetry was looked for, except any that an order of spins or orbitals brings, so the crystal may be unstable against one.", "The hull is built from a list of measured and predicted phases of these elements, in the same method. Most of those were relaxed by a learned potential and then loosely by DFT, which in a few left the potential's cell as it was.", "The states at the Fermi level are averaged over about 0.1 eV.", "A label such as Nd1 counts that element's sites, in the structure's order.", "The formation energy is relative to double hcp Nd, ferromagnetic fcc Ni and black P (measured enthalpies usually start from red P or else from white P, which lies higher).", "Our list of phases has no other structure of this formula, so none was compared.", "Nd is calculated as trivalent, with its 4f electrons held in the core, so their moment and levels are left out. Its PAW file is pslibrary's, regenerated with an added f projector that was set by agreement with VASP.", "Holding 4f in the core leaves false steps in formation energy from one lanthanide to the next. The energy above the hull mostly cancels these steps. A frozen 4f shell overstates the lanthanides' contraction."], "values": {"formation_energy_eV_per_atom": -0.891, "energy_above_hull_meV_per_atom": 0, "band_gap_eV": 0.0, "states_at_fermi_level_per_eV_per_atom": 0.58, "unenhanced_sommerfeld_coefficient_mJ_per_K2_per_mol_of_atoms": 1.37, "density_g_per_cm3": 7.65, "volume_Å3_per_atom": 13.75, "magnetic_order_without_4f_moments": "none", "dimensions_of_bonding": 3, "is_polar": true, "nearest_neighbours_Å": {"Ni–P": 2.13, "Nd–P": 2.9}, "neighbours": {"Nd1": "6 P (2 at 2.90, 2 at 2.93 and 2 at 2.94 Å), 11 Ni at 2.99 to 3.30 Å and 2 Nd at 3.74 Å [NdP₆ trigonal prism; 1 more P at 3.76 Å]", "Nd2": "5 P (1 at 2.96, 2 at 2.99 and 2 at 3.04 Å), 12 Ni at 2.99 to 3.52 Å and 2 Nd at 3.74 Å [2 more P at 3.80 to 3.84 Å]", "Ni1 and Ni6": "4 P at 2.23 to 2.38 Å, 5 Ni at 2.40 to 2.69 Å and 3 Nd at 2.99 to 3.30 Å [NiP₄ tetrahedron, angles 104 to 123°]", "Ni2": "4 P (1 at 2.25, 1 at 2.33 and 2 at 2.36 Å), 4 Ni (2 at 2.62 and 2 at 2.65 Å) and 4 Nd (2 at 3.12, 1 at 3.17 and 1 at 3.27 Å) [NiP₄ tetrahedron]", "Ni3": "3 P (1 at 2.16 and 2 at 2.31 Å), 6 Ni at 2.44 to 3.00 Å and 3 Nd at 3.12 Å", "Ni4": "3 P (1 at 2.14 and 2 at 2.29 Å), 5 Ni (1 at 2.47, 2 at 2.61 and 2 at 2.66 Å) and 3 Nd (2 at 3.08 and 1 at 3.17 Å) [1 more Ni at 3.00 Å]", "Ni5": "4 P (1 at 2.30, 2 at 2.41 and 1 at 2.55 Å), 3 Ni (1 at 2.47 and 2 at 2.68 Å) and 4 Nd (2 at 3.03 and 2 at 3.30 Å) [NiP₄ tetrahedron, uneven bonds, angles 102 to 117°]", "Ni7": "3 P (1 at 2.13 and 2 at 2.30 Å), 7 Ni at 2.40 to 2.69 Å and 2 Nd at 3.02 and 3.15 Å", "P1 and P4": "7 Ni at 2.13 to 2.38 Å and 2 Nd at 2.90 to 2.93 Å", "P2": "6 Ni at 2.16 to 2.41 Å and 3 Nd (1 at 2.96 and 2 at 3.04 Å)", "P3": "5 Ni at 2.23 to 2.55 Å and 4 Nd (2 at 2.94 and 2 at 2.99 Å)"}, "lowest_mixture_of_other_formulas": [{"formula": "NdNi5P3", "space_group": "Cmcm", "share_of_atoms": 0.433, "formation_energy_eV_per_atom": -0.847, "structure_is_by_analogy": true}, {"formula": "Nd2Ni12P5", "space_group": "P2_1/m", "share_of_atoms": 0.365, "formation_energy_eV_per_atom": -0.714, "structure_is_from": "the Materials Project"}, {"formula": "NdNiP", "space_group": "P6_3/mmc", "share_of_atoms": 0.202, "formation_energy_eV_per_atom": -1.272}], "energy_above_that_mixture_meV_per_atom": -6}, "measured": ["Measured at an unlisted temperature: a = 3.759 Å, b = 9.238 Å and c = 10.413 Å (Doklady Akademii Nauk Ukrainskoi SSR, Serie B: Geol.Khim.Biol., Nauki, page 49, 1990; COD 1536030). The relaxed volume is 1.1% smaller. In the measured cell, the relaxed fractional coordinates put every atom within 0.12 Å of its measured place.", "Measured: volume 13.91 Å³/atom (diffraction)."], "structure": {"cell": {"a": 3.743, "b": 9.188, "c": 10.399}, "sites": [["Nd", "2a", 0, 0.0612, 0], ["Nd", "2a", 0, 0.4364, 0.2156], ["Ni", "2a", 0, 0.0623, 0.6959], ["Ni", "2a", 0, 0.095, 0.3034], ["Ni", "2a", 0, 0.3052, 0.7908], ["Ni", "2a", 0, 0.4172, 0.5196], ["Ni", "2a", 0, 0.6815, 0.4753], ["Ni", "2a", 0, 0.725, 0.8887], ["Ni", "2a", 0, 0.7464, 0.1188], ["P", "2a", 0, 0.1844, 0.5049], ["P", "2a", 0, 0.4768, 0.9328], ["P", "2a", 0, 0.8164, 0.6899], ["P", "2a", 0, 0.8418, 0.3054]], "relaxed_in": "r²SCAN", "before_relaxation": {"source": "a measured one from the Crystallography Open Database", "space_group": "Pmn2_1", "cell": {"a": 3.759, "b": 9.238, "c": 10.413}, "sites": [["Nd", "2a", 0, 0.0593, 0], ["Nd", "2a", 0, 0.4358, 0.2181], ["Ni", "2a", 0, 0.0569, 0.6996], ["Ni", "2a", 0, 0.0965, 0.2998], ["Ni", "2a", 0, 0.3042, 0.7894], ["Ni", "2a", 0, 0.4175, 0.5264], ["Ni", "2a", 0, 0.6836, 0.4814], ["Ni", "2a", 0, 0.7289, 0.8879], ["Ni", "2a", 0, 0.7461, 0.121], ["P", "2a", 0, 0.18, 0.5101], ["P", "2a", 0, 0.483, 0.9371], ["P", "2a", 0, 0.811, 0.6821], ["P", "2a", 0, 0.843, 0.3101]]}}, "notes_on_the_results": {"notes": ["Through its 6 P, Nd1 shares faces with 2 Nd, edges with 1 Nd and 11 Ni, and corners with 2 Nd (Nd–P–Nd 139°) and 16 Ni. Through its 5 P, Nd2 shares edges with 3 Nd and 7 Ni, and corners with 6 Nd (Nd–P–Nd 139 to 140°) and 14 Ni. Through its 3 to 4 P, each Ni shares edges with 1 to 5 Nd and 3 to 5 Ni, and corners with 2 to 6 Nd and 10 to 14 Ni (Ni–P–Ni 72 to 146°).", "The relaxed crystal is itself among the listed phases, one from the Materials Project, and the Materials Project or the COD lists a sample in its space group.", "No lower state came from starting with parallel or opposed spins."]}, "run_times": {"relaxation_and_ground_state": ["The learned potential PET-OMat, first guess at the structure, which DFT may not use (26 atoms): 13 s on 4 vCPUs (AMD EPYC).", "Our DFT code, r²SCAN single point, 4 runs (26 atoms): from 21 s (96 k-points, light settings) to 50 s (36 k-points, spin-polarised) on 4 vCPUs (AMD EPYC), summing to 2.1 min.", "Our DFT code, r²SCAN single point, 9 runs: from 25 s (26 atoms, 96 k-points, spin-polarised, light settings) to 1.7 min (52 atoms, 48 k-points, spin-polarised, light settings) on 16 vCPUs (AMD EPYC), summing to 7.1 min.", "Our DFT code, r²SCAN relaxation (26 atoms, 108 k-points, 6 steps): 38 s on 16 vCPUs (AMD EPYC).", "Our DFT code, r²SCAN single point with band energies (26 atoms, 126 k-points, bands at 147 k-points): 72 s on 16 vCPUs (AMD EPYC).", "Together these used 2.5 vCPU-hours."]}}